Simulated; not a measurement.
{"molecule": "IrCl4", "what": "How iridium tetrachloride ionises, takes up an electron and breaks into ions, in the gas", "formula": "Cl4Ir", "about": "Each species is calculated as one molecule in vacuum, in its lowest form found. Molecules are chosen to fill series, and some have never been made.", "series": ["The ions of MCl4, in the gas", "The ions of IrCl3X, in the gas", "The ions of IrX4, in the gas", "The ions of IrH₄₋ₙClₙ, in the gas", "The ions of IrF₄₋ₙClₙ, in the gas", "The ions of IrClₙ, in the gas", "The ions of IrCl₄₋ₙBrₙ, in the gas", "Ions by the loss of Cl from MCl4, in the gas", "Ions by the loss of Cl from IrCl3X, in the gas", "Ions by the loss of X from IrCl3X, in the gas", "Ions by the loss of X from IrX4, in the gas", "Ions by the loss of Cl from IrH₄₋ₙClₙ, in the gas", "Ions by the loss of Cl from IrF₄₋ₙClₙ, in the gas", "Ions by the loss of Cl from IrClₙ, in the gas", "Ions by the loss of Cl from IrCl₄₋ₙBrₙ, in the gas"], "method": {"program": "PySCF 2.15.1, with density fitting. Our own code converges most of its orbitals, by direct minimisation, moves the atoms, and does some of its sums in a faster order.", "structures": "Relaxed in ωB97X-D3(BJ) and def2-TZVP (def2-SVP on C and H past 12 atoms), with core potentials beyond Kr, and with diffuse s and p functions for an anion. Differences of its forces gave the harmonic vibrations. Hirshfeld's charges and spins rest on spherical, spin-restricted Hartree–Fock atoms in their ground configurations, with fractional fillings.", "search": "A neutral's shapes, conformers and spins were searched with the learned potential OrbMol-v2, and then with DFT. Each ion was relaxed in its likely spins, first in def2-SVP, from the neutral's structure, from forms that the potential proposed and, with up to 8 atoms, from stretched and bent ones. It's the lowest form that any start reached, even if its bonds changed. Other isomers weren't searched for, and may lie lower.", "energies": "Differences of single points on those structures, with all electrons and scalar relativity (X2C), in x2c-TZVPPall with diffuse s, p and d functions (on H, x2c-TZVPall with a diffuse s). Each electronic state is the lowest found in ωB97X-D3(BJ), and the other methods start from it. Open shells are unrestricted, and so is a singlet where that was found to lower it. The main method is ωB97M-V, whose VV10 term is added after convergence, and B2GP-PLYP is a double hybrid. Each species has the spin that is lowest in ωB97M-V, unless all three other functionals put another lower. PBE0, and r²SCAN more so, tend to spread a hole or an extra electron too widely, which makes such ions too stable. An anion counts only if it holds its electron, in ωB97M-V and at its own structure, since the energy of one that doesn't depends on the basis.", "CCSD(T)": "On BHandHLYP's determinant of the same state, in x2c-QZVPPall with diffuse s to f functions (on H, x2c-TZVPPall with diffuse s and p). The empty orbitals are cut to the natural ones with fillings over about 10⁻⁴, and MP2 adds the rest. The valence is correlated, with the outer core of groups 1 to 12 and the filled d shell of groups 13 and 14. It isn't extrapolated to a complete basis.", "shared_terms": "Every method's value includes the same spin–orbit shift, from two-component X2C with Boettger's screening, in a split-valence basis, with 30% exact and 70% non-collinear Slater exchange, whose spin part is scaled where a transition metal's spin would otherwise change. In tests that scaling itself lowered a state by up to 0.14 eV (2% of an ionisation energy), and which states had it isn't recorded. The shift can also miss much of a degenerate level's lowering, which matters most in small radicals of heavy metals. Adiabatic values and thresholds are for 0 K, with the same unscaled zero-point energies. Vertical ones have none. An affinity is positive where the anion lies below the neutral.", "neutrals_whose_search_was_refined_in_PBE0-D3(BJ)_in_dft": ["IrCl4", "IrCl3"]}, "checks_against_measurements": ["On 24 measured vertical ionisation energies of transition metals' compounds (d⁰ and d¹⁰ halides and oxides, metallocenes and two carbonyls), ωB97M-V is off by a mean of 0.22 eV (2.3%), which passes the limit of 5% that was set beforehand, as do its trends. It had no case like this one, so this counts as unchecked.", "On 23 measured adiabatic ionisation energies of transition metals' compounds (small oxides, carbonyls, Cp compounds and three monofluorides), ωB97M-V is off by a mean of 0.22 eV (2.9%), which passes the limit of 5% that was set beforehand, as do its trends. It had no case like this one, so this counts as unchecked.", "On 36 measured adiabatic electron affinities of transition metals' compounds (mostly oxides and carbonyls, with only two halides), ωB97M-V is off by a mean of 0.20 eV (9.8%), which passes the limit of 12% that was set beforehand, as do its trends. It had no case like this one, so this counts as unchecked.", "On 14 measured vertical detachment energies (two thirds of them of metal halides' closed-shell anions), ωB97M-V is off by a mean of 0.13 eV (2.7%), but that is too few to judge. It gave no value for 1 more. Its mean signed error is -2.0%, and its largest is 0.22 eV. Its differences between related molecules are 17% off, and 5 of the 5 that are clearly not zero have the right sign. The other methods' mean errors are PBE0-D3(BJ) 11.1% on 14, r²SCAN-D4 15.0% on 14, B2GP-PLYP-D3(BJ) 5.4% on 14, CCSD(T) 1.2% on 14.", "On 16 measured thresholds of dissociative ionisation (of halomethanes, three hydrides and three carbonyls), ωB97M-V is off by a mean of 0.25 eV (2.1%), which passes the limit of 3% that was set beforehand, as do its trends. It had no case like this one, so this counts as unchecked.", "Vertical affinities and the other thresholds have no check of their own."], "check_of_the_search": "120 of these molecules, of up to 25 atoms, were drawn at random and calculated again from other starts, with twice the search. Of 63 main-group ones, 59 kept their ionisation energies and adiabatic affinity within 0.05 eV (about 0.5% of an ionisation energy), and in 1 a value changed by over 0.2 eV or only one search found the ion. Of 57 with a transition metal, 54 kept their ionisation energies and adiabatic affinity within 0.05 eV (about 0.5% of an ionisation energy), and in none a value changed by over 0.2 eV or only one search found the ion.", "check_in_a_second_code": "Psi4 1.11 repeated ωB97M-V's single points for 56 small molecules drawn at random, from its own first guess and with no search for the electronic state. Of 99 adiabatic ionisation energies and affinities, 88 agree within 0.02 eV (about 0.2% of an ionisation energy, or 1% of an affinity), and 9 differ by over 0.1 eV. In 8 of those Psi4's total energies are the higher, as they would be if it stopped in a higher state. The median difference is 0.3 meV. ", "doubts": ["Some of these results are doubtful; see the notes after them."], "ionisation": {"vertical_ionisation_energy": {"eV": {"ωB97M-V": 11.04, "PBE0-D3(BJ)": 10.59, "r²SCAN-D4": 10.33, "B2GP-PLYP-D3(BJ)": 10.82, "CCSD(T)": 10.84}, "agreement": "They agree on its sign, and span 0.71 eV (6% of ωB97M-V's).", "of_which_eV": {"spin–orbit": -0.02}}, "adiabatic_ionisation_energy": {"eV": {"ωB97M-V": 9.42, "PBE0-D3(BJ)": 9.33, "r²SCAN-D4": 9.23, "B2GP-PLYP-D3(BJ)": 9.13, "CCSD(T)": 9.37}, "agreement": "They agree on its sign, and span 0.29 eV (3% of ωB97M-V's).", "of_which_eV": {"zero-point": 0.0, "spin–orbit": -0.15}}, "the_ion's_relaxation_from_the_neutral's_structure_in_ωB97M-V_eV": -1.49, "the_orbital_that_is_emptied_in_ωB97M-V": {"percent_on": {"Cl 3p": 100}, "rms_radius_Å": 2.2, "without_that_electron_it_is_a": "quintet"}}, "attachment": {"vertical_electron_affinity": {"eV": {"ωB97M-V": 4.65, "PBE0-D3(BJ)": 4.27, "r²SCAN-D4": 3.98, "B2GP-PLYP-D3(BJ)": 4.34, "CCSD(T)": 4.49}, "agreement": "They agree on its sign, and span 0.67 eV (14% of ωB97M-V's).", "of_which_eV": {"spin–orbit": 0.14}}, "adiabatic_electron_affinity": {"eV": {"ωB97M-V": 4.83, "PBE0-D3(BJ)": 4.41, "r²SCAN-D4": 4.14, "B2GP-PLYP-D3(BJ)": 4.48, "CCSD(T)": 4.65}, "agreement": "They agree on its sign, and span 0.69 eV (14% of ωB97M-V's).", "of_which_eV": {"zero-point": 0.01, "spin–orbit": 0.18}}, "anion's_vertical_detachment_energy": {"eV": {"ωB97M-V": 4.93, "PBE0-D3(BJ)": 4.53, "r²SCAN-D4": 4.21, "B2GP-PLYP-D3(BJ)": 4.59, "CCSD(T)": 4.73}, "agreement": "They agree on its sign, and span 0.72 eV (15% of ωB97M-V's).", "of_which_eV": {"spin–orbit": 0.16}}, "the_ion's_relaxation_from_the_neutral's_structure_in_ωB97M-V_eV": -0.14, "the_extra_electron's_orbital_in_the_relaxed_anion_in_ωB97M-V": {"percent_on": {"Ir 5d": 64, "Cl 3p": 35}, "rms_radius_Å": 1.8, "without_that_electron_it_is_a": "quartet"}}, "breaking": {"a_threshold_is": "The least energy that an electron has to bring, for two parts at rest in their lowest forms. An ion can appear later than that, since no barrier or rate of breaking is calculated, and attachment happens only at the molecule's resonances, which aren't calculated either. A negative threshold means that the step gives out energy. To break a bond into neutrals or an ion pair, an electron usually has to excite the molecule first, which can take several eV more than the energy given. Only the breaks that are listed were calculated, and another, such as one within a ligand or the loss of H2 or HX, may need less.", "breaks": [{"parts": [{"species": "IrCl3", "name": "iridium trichloride", "spins": {"IrCl3": "triplet", "IrCl3⁺": "doublet", "IrCl3⁻": "doublet"}, "in_ωB97M-V_eV": {"adiabatic ionisation energy": 9.59, "adiabatic electron affinity": 3.55}}, {"species": "Cl", "name": "chlorine atom", "spins": {"Cl": "doublet", "Cl⁺": "triplet", "Cl⁻": "singlet"}, "in_ωB97M-V_eV": {"adiabatic ionisation energy": 12.99, "adiabatic electron affinity": 3.59}}], "thresholds": [{"bond dissociation energy at 0 K": "IrCl4 → IrCl3 + Cl", "eV": {"ωB97M-V": 2.09, "PBE0-D3(BJ)": 2.35, "r²SCAN-D4": 2.63, "B2GP-PLYP-D3(BJ)": 2.26, "CCSD(T)": 2.16}, "agreement": "They agree on its sign, and span 0.54 eV (26% of ωB97M-V's).", "of_which_eV": {"zero-point": -0.04, "spin–orbit": -0.22}}, {"dissociative ionisation": "e⁻ + IrCl4 → IrCl3⁺ + Cl + 2 e⁻", "eV": {"ωB97M-V": 11.67, "PBE0-D3(BJ)": 11.73, "r²SCAN-D4": 11.82, "B2GP-PLYP-D3(BJ)": 11.52, "CCSD(T)": 11.59}, "agreement": "They agree on its sign, and span 0.30 eV (3% of ωB97M-V's).", "of_which_eV": {"zero-point": -0.04, "spin–orbit": -0.25}, "dissociation_energy_of_IrCl4⁺_into_these_in_ωB97M-V_eV": 2.25}, {"dissociative ionisation": "e⁻ + IrCl4 → IrCl3 + Cl⁺ + 2 e⁻", "eV": {"ωB97M-V": 15.07, "PBE0-D3(BJ)": 15.32, "r²SCAN-D4": 15.66, "B2GP-PLYP-D3(BJ)": 15.14, "CCSD(T)": 15.06}, "agreement": "They agree on its sign, and span 0.60 eV (4% of ωB97M-V's).", "of_which_eV": {"zero-point": -0.04, "spin–orbit": -0.19}, "dissociation_energy_of_IrCl4⁺_into_these_in_ωB97M-V_eV": 5.65}, {"dissociative attachment": "e⁻ + IrCl4 → IrCl3⁻ + Cl", "eV": {"ωB97M-V": -1.47, "PBE0-D3(BJ)": -0.92, "r²SCAN-D4": -0.47, "B2GP-PLYP-D3(BJ)": -1.11, "CCSD(T)": -1.29}, "agreement": "They agree on its sign, and span 1.00 eV (68% of ωB97M-V's).", "of_which_eV": {"zero-point": -0.05, "spin–orbit": -0.26}, "dissociation_energy_of_IrCl4⁻_into_these_in_ωB97M-V_eV": 3.36}, {"dissociative attachment": "e⁻ + IrCl4 → IrCl3 + Cl⁻", "eV": {"ωB97M-V": -1.5, "PBE0-D3(BJ)": -1.17, "r²SCAN-D4": -0.94, "B2GP-PLYP-D3(BJ)": -1.25, "CCSD(T)": -1.36}, "agreement": "They agree on its sign, and span 0.56 eV (37% of ωB97M-V's).", "of_which_eV": {"zero-point": -0.04, "spin–orbit": -0.18}, "dissociation_energy_of_IrCl4⁻_into_these_in_ωB97M-V_eV": 3.33}, {"ion pair": "e⁻ + IrCl4 → IrCl3⁺ + Cl⁻ + e⁻", "eV": {"ωB97M-V": 8.09, "PBE0-D3(BJ)": 8.21, "r²SCAN-D4": 8.25, "B2GP-PLYP-D3(BJ)": 8.01, "CCSD(T)": 8.07}, "agreement": "They agree on its sign, and span 0.24 eV (3% of ωB97M-V's).", "of_which_eV": {"zero-point": -0.04, "spin–orbit": -0.21}}]}], "notes": ["In ωB97M-V the lowest dissociative ionisation here is e⁻ + IrCl4 → IrCl3⁺ + Cl + 2 e⁻, at 11.67 eV. It's the lowest in the other methods too.", "In ωB97M-V the lowest dissociative attachment here is e⁻ + IrCl4 → IrCl3 + Cl⁻, at -1.50 eV. It's the lowest in the other methods too."]}, "structures": [{"species": "IrCl4", "spin": "quartet", "⟨S²⟩_in_ωB97M-V": 3.77, "spins_relaxed": ["doublet", "quartet"], "electronic_energies_of_other_low_spins_over_this_one_eV": {"doublet": {"ωB97M-V": 0.17, "PBE0-D3(BJ)": 0.29, "r²SCAN-D4": 0.4, "B2GP-PLYP-D3(BJ)": 0.19}}, "in_ωB97X-D3(BJ)": {"parts": [{"part": "Ir", "count": 1, "Hirshfeld_charge_e": 0.36, "Hirshfeld_spin": 1.9}, {"part": "Cl", "count": 4, "distances_Å": {"Ir–Cl": 2.214}, "Hirshfeld_charge_e": -0.09, "Hirshfeld_spin": 0.28}], "angles_degrees": {"Cl–Ir–Cl": [90, 180]}, "zero_point_energy_eV": 0.138, "harmonic_wavenumbers_cm⁻¹": "26i 116 151 151 212 348 409 409 425", "atoms_Å": "Ir 0.000 0.000 0.000; Cl -1.667 1.049 -1.012; Cl -0.227 1.333 1.754; Cl 1.679 -1.036 1.005; Cl 0.216 -1.343 -1.747"}}, {"species": "IrCl4⁺", "spin": "singlet", "spins_relaxed": ["singlet", "triplet", "quintet"], "electronic_energies_of_other_low_spins_over_this_one_eV": {"triplet": {"ωB97M-V": 0.48, "PBE0-D3(BJ)": 0.41, "r²SCAN-D4": 0.41, "B2GP-PLYP-D3(BJ)": 0.46}}, "starts_relaxed": {"by the learned potential": 40, "by DFT": 15}, "in_ωB97X-D3(BJ)": {"parts": [{"part": "Ir", "count": 1, "Hirshfeld_charge_e": 0.53}, {"part": "Cl", "count": 4, "distances_Å": {"Ir–Cl": 2.145}, "Hirshfeld_charge_e": 0.12}], "angles_degrees": {"Cl–Ir–Cl": [109, 110]}, "zero_point_energy_eV": 0.139, "harmonic_wavenumbers_cm⁻¹": "68 68 68 99 99 460 460 460 461", "atoms_Å": "Ir 0.000 0.000 0.000; Cl -1.204 -1.446 1.029; Cl -0.614 1.975 0.568; Cl 2.062 -0.283 0.519; Cl -0.243 -0.243 -2.117"}}, {"species": "IrCl4⁻", "spin": "triplet", "⟨S²⟩_in_ωB97M-V": 2.01, "spins_relaxed": ["singlet", "triplet", "quintet"], "electronic_energies_of_other_low_spins_over_this_one_eV": {"singlet": {"ωB97M-V": 0.3, "PBE0-D3(BJ)": 0.27, "r²SCAN-D4": 0.23, "B2GP-PLYP-D3(BJ)": 0.3, "note": "This is a mixture of spins (⟨S²⟩ is 1.01 in ωB97M-V), so the pure singlet's gap may differ much. It's probably about twice as large."}}, "starts_relaxed": {"by the learned potential": 54, "by DFT": 17}, "in_ωB97X-D3(BJ)": {"parts": [{"part": "Ir", "count": 1, "Hirshfeld_charge_e": 0.18, "Hirshfeld_spin": 1.52}, {"part": "Cl", "count": 4, "distances_Å": {"Ir–Cl": 2.272}, "Hirshfeld_charge_e": -0.3, "Hirshfeld_spin": 0.12}], "angles_degrees": {"Cl–Ir–Cl": [90, 180]}, "zero_point_energy_eV": 0.13, "harmonic_wavenumbers_cm⁻¹": "26 104 171 174 175 350 364 364 371", "atoms_Å": "Ir 0.000 0.000 0.000; Cl -1.721 1.052 -1.047; Cl -0.334 1.287 1.843; Cl 1.722 -1.051 1.045; Cl 0.331 -1.285 -1.844"}}], "notes_on_the_results": {"doubts": ["The quartet of IrCl3⁺ lies too close to its doublet to be sure of its spin.", "The quartet of IrCl3⁻ lies too close to its doublet to be sure of its spin."]}, "run_times": ["ωB97X-D3(BJ) relaxations of a neutral species, with its vibrations, and its single points in four functionals and with spin–orbit coupling, and its ions at that structure, its Hartree–Fock orbitals and its dipole in small fields, in PySCF (5 atoms): 1,040 s on 8 vCPUs (AMD EPYC).", "CCSD(T) in a quadruple-zeta basis, in PySCF, 12 runs (4 to 5 atoms): 339 to 6,066 s each on 16 vCPUs (AMD EPYC).", "search over the ions' shapes, conformers and spins, with the learned potential OrbMol-v2, 2 runs (4 to 5 atoms): 23 to 52 s each on 4 vCPUs (AMD EPYC).", "ωB97X-D3(BJ) relaxations of a cation, with its vibrations, and its single points in four functionals and with spin–orbit coupling, in PySCF (5 atoms): 1,385 s on 8 vCPUs (AMD EPYC).", "ωB97X-D3(BJ) relaxations of an anion, with its vibrations, and its single points in four functionals and with spin–orbit coupling, in PySCF (5 atoms): 1,916 s on 8 vCPUs (AMD EPYC).", "ωB97X-D3(BJ) relaxations of a neutral species, with its vibrations, and its single points in four functionals and with spin–orbit coupling, and its ions at that structure, its Hartree–Fock orbitals and its dipole in small fields, in PySCF, 2 runs (1 to 4 atoms): 20 to 1,928 s each on 4 vCPUs (AMD EPYC).", "ωB97X-D3(BJ) relaxations of a cation, with its vibrations, and its single points in four functionals and with spin–orbit coupling, in PySCF, 2 runs (1 to 4 atoms): 14 to 1,281 s each on 4 vCPUs (AMD EPYC).", "ωB97X-D3(BJ) relaxations of an anion, with its vibrations, and its single points in four functionals and with spin–orbit coupling, in PySCF, 2 runs (1 to 4 atoms): 13 to 1,431 s each on 4 vCPUs (AMD EPYC).", "CCSD(T) in a quadruple-zeta basis, in PySCF, 3 runs (1 atoms): 6 to 10 s each on 4 vCPUs (AMD EPYC)."]}